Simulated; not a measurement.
{"formula": "Cs2CaI3Br", "space_group": "Immm", "property": "orbital make-up of the electronic states", "method": {"name": "r²SCAN+rVV10, with Löwdin's projections of the states", "program": "our DFT code", "known_error": "In our tests on 61 crystals, our DFT code and VASP agreed within 0.05 eV on a centre and 1 point on a share nine times in ten, but another choice of orbitals often changes a share by 10 to 60% of itself, and typically moves a centre by 0.1 eV, or by 0.3 for an early metal's d and 0.7 for a metal's p."}, "notes": ["Our DFT code projects the states on free atoms' orbitals, made orthogonal by Löwdin's method, and our own script averages over energy, so counts and shares are approximate.", "A shell's centre is the mean energy of the middle 80% of its filled states, over all its element's atoms, and its marks are the means around their 10% and 90% points. Its count includes its share of the bonds, so a formally empty shell has one too.", "Energies are from the valence-band top, and states are counted down to −17 eV. A shell may have gaps between its marks, so its centre is a mean and needn't be a level. Weight in a distant band can pull a mark far out, and the centre too.", "The shares of the highest filled and the lowest empty state are means over any states that are degenerate with them. Those within 0.3 eV can differ, since a flatter band nearby can outweigh that state.", "The rest of the states lies in shells that aren't named, such as most elements' outer s, or in no orbital, as between the atoms. Most metals' empty p shells aren't projected on, so their neighbours' counts and shares take in part of that weight.", "The empty d shell of Ca is projected on for the shares, and not for the counts.", "The empty d shell of Cs isn't projected on, so the other atoms' shares take in part of that weight.", "The d shell of Ca is wide enough to take in part of the neighbours' states, so its weight in the filled states can be too high.", "These states are calculated without spin–orbit coupling, which would split Br 4p, Cs 5p and I 5p.", "The remaining notes are on the crystal's structure and ground state.", "The gap of a halide in r²SCAN+rVV10 is typically 25 to 35% too narrow, by our tests.", "With spin–orbit coupling a gap in r²SCAN+rVV10 is usually too narrow, so it needn't be nearer the real one than the gap without."], "values": {"filled_shells": {"Cs 5p": {"electrons_per_atom": 6.0, "centre_eV": -7.05, "lower_mark_eV": -7.1, "upper_mark_eV": -7.0}, "I 5p": {"electrons_per_atom": 5.7, "centre_eV": -0.72, "lower_mark_eV": -1.8, "upper_mark_eV": -0.1}, "Br 4p": {"electrons_per_atom": 5.8, "centre_eV": -1.68, "lower_mark_eV": -2.6, "upper_mark_eV": -0.6}}, "shares_within_0.3_eV_of_the_valence_band_top_percent": {"I 5p": 92, "Br 4p": 6, "the rest": 2}, "shares_within_0.3_eV_of_the_conduction_band_bottom_percent": {"Ca 3d": 74, "I 5p": 1, "the rest": 24}, "shares_of_the_highest_filled_state_percent": {"I 5p": 93, "Br 4p": 6, "the rest": 1}, "shares_of_the_lowest_empty_state_percent": {"Ca 3d": 84, "the rest": 16}}, "structure": {"cell": {"a": 5.637, "b": 6.036, "c": 19.187}, "sites": [["Cs", "4i", 0, 0, 0.3601], ["Ca", "2a", 0, 0, 0], ["I", "2d", 0.5, 0, 0.5], ["I", "4i", 0, 0, 0.1629], ["Br", "2b", 0, 0.5, 0.5]], "relaxed_in": "r²SCAN+rVV10", "starting_structure": "a calculated one from the Alexandria database"}, "ground_state": {"method": "r²SCAN+rVV10", "program": "our DFT code", "energy_above_hull_meV_per_atom": 19, "magnetic_order": "none"}, "notes_on_the_results": {"notes": ["The highest energy at which Cs 5p holds most of the states is −6.97 eV, and the next band begins 3.85 eV above that."]}, "run_times": {"this_property": ["Our DFT code, r²SCAN+rVV10 single point with density of states, 2 runs (7 atoms, 5×5×5 k-mesh, 10×10×10 k-mesh for the density of states): 32 to 58 s each on 16 vCPUs (Intel Xeon).", "Of these, the runs added for the analysis of the shells (methods run: r²SCAN+rVV10) used 8.5 vCPU-minutes.", "Of these, the runs added for the analysis of the band edges (methods run: r²SCAN+rVV10) used 15 vCPU-minutes.", "A calculation may also rest on runs that weren't added for it."]}}